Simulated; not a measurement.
{"property": "capture of carriers at a defect's level", "host": "zinc-blende GaAs", "formula": "GaAs", "space_group": "F-43m", "defect": "Zn on a site of Ga next to a vacancy of As", "symbol": "Zn_Ga–v_As", "level": "(+1/0)", "series": ["Capture at the levels of Zn_Ga–v_As in zinc-blende GaAs", "Capture at the (+1/0) level of Zn_Ga in zinc-blende GaAs, alone and with a neighbouring defect", "Capture at the (+1/0) level of v_As in zinc-blende GaAs, alone and with a neighbouring defect"], "method": "Every value is calculated by DFT, and not measured, in our plane-wave PAW DFT code. Each is under its method's name: the screened hybrid HSE06; DD-r²SCAN, which is r²SCAN with a share of 1/ε∞ = 0.086 of unscreened exact exchange; the middle-range hybrid HISS; or plain r²SCAN, whose gap is too narrow. The cell has 216 sites, on r²SCAN's lattice, with one mean-value k-point and smooth cutoffs centred on 300 eV (HSE06 and HISS) and 360 eV (DD-r²SCAN and r²SCAN). The defect's runs and the band edges take large frozen cores for As. Each charge's start came from a search of many sites, shapes and spins in r²SCAN and HSE06, on an earlier build. HSE06 relaxed those starts. To find two states that a downhill path joins, one charge's structure is then given the other charge and relaxed. Each method relaxed both states at those spins, and followed each along the line through the minima, with closed shells kept unpolarised. Lower electronic states were searched for at both minima's structures, and not at the other points. The points take a looser SCF tolerance than the default, which moved a test's energy by under 0.2 meV. Where the carrier leaves its orbital on the defect, the difference of the two curves is extended as a straight line. Levels have Kumagai and Oba's correction (Phys. Rev. B 89, 195205), and count from that method's own band edges. The ions beyond the cell are added, as a second vibration that a point charge displaces, to the relaxation energies, Huang–Rhys factors, light, barriers and cross-sections. Cross-sections follow Alkauskas, Yan and Van de Walle (Phys. Rev. B 90, 075202), on each method's anharmonic curves. All take HSE06's electron–phonon coupling with the bands within 26 meV of the edge, uncorrected for the cell's charge, and a point charge's Sommerfeld factor at HSE06's harmonic mean mass. That analysis is by our own code. There is no spin–orbit coupling, dispersion term, vibrational entropy or narrowing of the gap by vibrations.", "lab_check": {"result": "This kind missed most of the marks that were set before it was compared with measurements. Only its levels passed. The figures are HSE06's, mostly for Si, Ge and GaN, and no gate oxide or silicon nitride was checked.", "levels": "Passed in HSE06 and DD-r²SCAN, and missed in the other two. 55 of 57 were found, and missed by 0.13 eV on average (10% of the gap), and by up to 0.67. DD-r²SCAN's missed by 0.13, HISS's by 0.18 and r²SCAN's by 0.28. Differences within a host missed by 0.14 eV, which is 90% of their mean size, though those over 0.2 eV had the right sign in 93% of pairs. The only three in oxides (Ga₂O₃ and ZnO) were all about 0.4 eV too shallow (34 to 71% of their depth). HSE06's gaps of GaN and AlN are 8% too narrow, and the other hybrids' 5 to 16% too wide. Oxides' gaps may be further off.", "relaxation_energies": "Missed. 20 were too large by 0.17 eV on average (53% of the measured mean), as an offset and not a factor, and the other hybrids' were larger still. In GaN about 0.07 eV of that comes from how the measured ones are defined. Changes within a host were good to 28%, and those over 0.1 eV had the right sign in 96% of pairs. Ten phonon energies were 37% too low, largely as they leave out the ions beyond the cell.", "light": "Missed. All 16 energies were too low, by 0.45 eV on average (17%; DD-r²SCAN's missed by 12% and HISS's by 11%) and by up to 1.3 in ZnO, though changes over 0.2 eV within a host all had the right sign. Ten widths in GaN were within 11% on average, but their order was unreliable.", "cross_sections": "Missed badly. 30 of 44 got a value. The 16 that release under three times their relaxation energy were off by a median factor of 10, and by up to 10⁵. The other 14 were off by a median factor of about 6,000, and by up to 10¹⁰ or more, nearly all too low, as were all 7 at attractive centres.", "barriers": "Missed. The cross-sections' own had a value for only 11, which missed by 0.02 eV on average, or as much as their size. Of the 16 classical barriers on the curves, 8 were under 0.1 eV, and the rest were 0.12 to 2.3 eV. So a high barrier or a small cross-section here doesn't show that the real capture is slow."}, "known_error": "A random sample, of 69 levels of 25 defects, was repeated in HSE06 in a cell about twice as large, at one k-point. In gaps over 2 eV the levels moved by 0.3% of the gap on average, the relaxation energies by 1.5% of their mean and the barriers by 5% of theirs. In narrower gaps those were 1.3%, 7% and 27%, the last mostly in a few cases. Cross-sections typically moved under twofold, but at worst by over 10⁵ (in Ge). By the later, fuller set of those repeats, about one in nine distances between the minima, and one in seven Huang–Rhys factors, moved by 10% or more. Searching 26 crossings in all coordinates changed their barriers by about 20% of their mean, and lowered 5 by over 0.1 eV. In a small cell, VASP's HSE06 repeated 172 sums of the two relaxation energies to 0.3% of their mean in the wider gaps, and to 0.5% in the narrower. In one more it ended in another electronic state, and was 55% higher. A barrier that rests on an extended curve is rough. Searching 61 defects again, with three times the random moves, found a lower state at 7 of their 183 stable charges (4%).", "definitions": "Q is the mass-weighted distance along the straight line from the higher charge's minimum (x = 0) to the lower's (x = 1). A charge's relaxation energy is its energy at the other's structure above its own minimum. Its phonon energy is from the cell's curvature along Q about that minimum, and its Huang–Rhys factor counts the phonons in its relaxation. A barrier on the curves is the least classical energy at which the two states meet, with the carrier at its band's edge. Tunnelling or a crossing off the line can make a real activation energy far lower, and a repulsive centre's field adds to it. Marcus's is (released − λ)²/4λ, for the mean relaxation energy λ, where the two are within twofold. A capture is inverted if it releases more than the final charge's relaxation energy. Light's energies are vertical ones, between the level and that band's edge. They're given where they lie in the gap and both charges keep the carrier on the defect, and don't show that it glows. A width is at half height, for a Gaussian. It takes one vibration along the line for all those in the cell, and so is narrower than they would give wherever soft and stiff ones both take part. A cross-section is for direct capture by many phonons alone, into one final structure, and is the coefficient over √(3kT/m), with the density-of-states mass. It leaves out capture through excited or hydrogen-like states, other vibrations, Auger capture and light, so a real one can be far larger. The carrier is taken to be in its band, though many oxides trap holes by themselves. A host's atom between the sites, with an empty site beside it, has sometimes just swung aside by about 1 Å, with its bonds whole. A small v is a vacancy.", "notes_with_values_in_HSE06_unless_they_name_another_method": ["Some of these results are doubtful; see the notes after them."], "band_gap_eV": {"HSE06": 1.35, "DD-r²SCAN": 1.35, "HISS": 1.72, "r²SCAN": 0.96}, "level_above_valence_band_eV": {"HSE06": 0.08, "DD-r²SCAN": 0.14, "HISS": 0.4, "r²SCAN": -0.1}, "distance_between_the_minima_u½Å": {"HSE06": 9.4, "DD-r²SCAN": 9.32, "HISS": 9.44, "r²SCAN": 8.87}, "longest_move_of_an_atom_Å": {"HSE06": 0.85, "DD-r²SCAN": 0.85, "HISS": 0.86, "r²SCAN": 0.78}, "part_of_each_relaxation_energy_from_ions_beyond_the_cell_eV": 0.01, "states": [{"charge": 1, "net_spin_μB": 1, "structure_in_HSE06": "One Zn lies 0.36 Å from a 4-fold site of Ga, with 3 As at 2.39 Å. A 4-fold site of As is empty, 2.81 Å from the Zn.", "relaxation_is_a_rough_one_from_an_extended_curve_in": "HSE06, DD-r²SCAN, HISS and r²SCAN", "relaxation_energy_eV": {"HSE06": 0.67, "DD-r²SCAN": 0.65, "HISS": 0.86, "r²SCAN": 0.58}, "phonon_energy_meV": {"HSE06": 9, "DD-r²SCAN": 9, "HISS": 10, "r²SCAN": 9}, "Huang_Rhys_factor": {"HSE06": 70.0, "DD-r²SCAN": 67.0, "HISS": 81.0, "r²SCAN": 65.0}}, {"charge": 0, "net_spin_μB": 0, "structure_in_HSE06": "One Zn lies 0.35 Å from a 4-fold site of Ga, with 3 As at 2.39 Å. A 4-fold site of As is empty, 2.80 Å from the Zn.", "relaxation_energy_eV": {"HSE06": 0.74, "DD-r²SCAN": 0.71, "HISS": 0.7, "r²SCAN": 0.67}, "phonon_energy_meV": {"HSE06": 13, "DD-r²SCAN": 12, "HISS": 12, "r²SCAN": 12}, "Huang_Rhys_factor": {"HSE06": 58.0, "DD-r²SCAN": 57.0, "HISS": 58.0, "r²SCAN": 55.0}}], "electron_capture": {"reaction": "Zn_Ga–v_As(+1) + e⁻ → Zn_Ga–v_As(0)", "centre": "attractive", "energy_released_eV": {"HSE06": 1.26, "DD-r²SCAN": 1.21, "HISS": 1.31, "r²SCAN": 1.06}, "barrier_on_the_curves_eV": {"HSE06": "not found, as the level stops moving", "DD-r²SCAN": "not found, as the level stops moving", "HISS": "not found, as the level stops moving", "r²SCAN": 0.19}, "Marcus's_barrier_eV": {"HSE06": 0.11, "DD-r²SCAN": 0.11, "HISS": 0.09, "r²SCAN": 0.08}, "emitted_light_eV": {"HSE06": 0.52, "DD-r²SCAN": 0.5, "HISS": 0.61, "r²SCAN": 0.4}, "its_width_at_0_K_eV": {"HSE06": 0.14, "DD-r²SCAN": 0.14, "HISS": 0.13, "r²SCAN": 0.14}, "doubts_on_the_cross_section": "An attractive centre often captures much faster through its hydrogen-like states.", "direct_multiphonon_cross_section_at_300_K_cm²": {"r²SCAN": 6.7e-17}, "in_HSE06": {"coupling_eV_per_u½Å": 0.018, "coupling_taken_at": "Zn_Ga–v_As(+1)", "Sommerfeld_factor_at_300_K": 3.2}}, "hole_capture": {"reaction": "Zn_Ga–v_As(0) + h⁺ → Zn_Ga–v_As(+1)", "centre": "neutral", "energy_released_eV": {"HSE06": 0.08, "DD-r²SCAN": 0.14, "HISS": 0.4, "r²SCAN": -0.1}, "barrier_rests_on_an_extended_curve_in": "r²SCAN", "barrier_on_the_curves_eV": {"HSE06": 0.18, "DD-r²SCAN": 0.15, "HISS": 0.09, "r²SCAN": 0.24}, "Marcus's_barrier_eV": {"HSE06": 0.14, "DD-r²SCAN": 0.11, "HISS": 0.05, "r²SCAN": 0.21}, "absorbed_light_that_frees_the_carrier_eV": {"HSE06": 0.82, "DD-r²SCAN": 0.84, "HISS": 1.11, "r²SCAN": 0.56}, "direct_multiphonon_cross_section_at_300_K_cm²": {"HSE06": 1.1e-17, "DD-r²SCAN": 4.6e-17, "HISS": 5.7e-16, "r²SCAN": 5.8e-19}, "its_range_among_the_hybrids_in_decades": 1.7, "in_HSE06": {"coupling_eV_per_u½Å": 0.0065, "coupling_taken_at": "Zn_Ga–v_As(+1)", "Sommerfeld_factor_at_300_K": 1.0, "coefficient_at_300_K_cm³_per_s": 1.7e-10, "cross_section_cm²": {"150 K": 2.3e-20, "450 K": 7.6e-17}, "its_activation_energy_near_300_K_eV": 0.15}}, "agreement_between_methods": {"the_level_lies": {"in the gap's lower half": "HSE06, DD-r²SCAN and HISS", "outside the gap": "r²SCAN"}, "the_electron's_capture_is": {"inverted": "HSE06, DD-r²SCAN, HISS and r²SCAN"}, "the_hole's_capture_is": {"not inverted": "HSE06, DD-r²SCAN, HISS and r²SCAN"}, "range_of_λ_among_the_hybrids_as_percent_of_its_mean": 14}, "atoms_in_HSE06": {"orbital_that_takes_the_carrier": "By Löwdin's projections at x = 0.5 and one k-point, which can make like atoms differ, it has 29% on Ga1 (mostly p), 20% on Ga2 (mostly p) and 5% on Ga3 (mostly p), and 15% on the half of the atoms that is furthest from the defect.", "bonds_and_near_distances_that_change_most_Å_from_+1_to_0": ["Ga2–Ga1 4.247 → 2.962", "Ga2–Zn1 4.590 → 4.021", "Ga3–Ga2 4.646 → 4.115", "Ga2–As6 2.412 → 2.615", "Ga1–As4 2.460 → 2.616", "Ga2–As7 2.405 → 2.503", "Ga2–As8 2.403 → 2.499", "Ga1–As5 2.456 → 2.503", "Ga4–As9 2.452 → 2.494"], "shortest_distances_between_a_vacancy's_neighbours_Å": ["Ga–Ga 4.25 → 2.96 (4.01 in the perfect crystal)", "Ga–Zn 4.26 → 4.02 (4.01 in the perfect crystal)", "Ga–Ga 4.30 → 4.11 (4.01 in the perfect crystal)", "Ga–Zn 4.59 → 4.02 (4.01 in the perfect crystal)", "Ga–Ga 4.65 → 4.11 (4.01 in the perfect crystal)", "Ga–Zn 4.63 → 4.65 (4.01 in the perfect crystal)"], "columns": "atom | place at x = 0, in Å from the defect's middle | move to x = 1, in Å | moments at x = 0 and 1, in μB | Bader charges likewise", "nearest_atoms": ["Zn1 | -0.81 0.82 0.81 | -0.01 -0.01 -0.01 | 0.04 0.00 | 0.58 0.58", "As1 | -2.03 2.03 -0.85 | -0.01 0.00 0.00 | 0.01 0.00 | -0.82 -0.82", "As2 | 0.85 2.02 2.03 | -0.01 -0.01 0.00 | 0.01 0.00 | -0.81 -0.82", "As3 | -2.02 -0.85 2.02 | -0.01 0.00 0.01 | 0.00 0.00 | -0.81 -0.82", "Ga1 | 2.19 0.57 -2.20 | -0.35 -0.33 0.04 | 0.36 0.00 | 0.53 0.53", "Ga2 | -0.81 -2.42 -2.45 | 0.56 0.56 0.29 | 0.10 0.00 | 0.71 0.53", "Ga3 | 2.47 -2.45 0.84 | 0.00 -0.03 0.02 | 0.07 0.00 | 0.73 0.75", "As4 | 3.62 2.00 -0.80 | -0.16 -0.16 -0.07 | 0.04 0.00 | -0.80 -0.78", "As5 | 3.63 -0.82 -3.63 | -0.05 -0.01 0.01 | 0.05 0.00 | -0.80 -0.81", "As6 | -2.04 -3.65 -0.77 | 0.18 0.19 -0.09 | 0.01 0.00 | -0.80 -0.78", "As7 | 0.85 -3.67 -3.66 | -0.03 0.08 0.04 | 0.01 0.00 | -0.80 -0.81", "As8 | -2.06 -0.77 -3.67 | 0.08 -0.03 0.05 | 0.01 0.00 | -0.80 -0.81", "Ga4 | -3.45 -5.08 -2.24 | 0.11 0.11 0.03 | 0.00 0.00 | 0.80 0.81", "As9 | -4.86 -6.49 -0.80 | 0.05 0.06 -0.02 | 0.00 0.00 | -0.80 -0.81"]}, "curves_in_HSE06": {"columns": "x | Q in u½Å | the cell's energy in eV above its own minimum, of Zn_Ga–v_As(+1) | of Zn_Ga–v_As(0). Brackets mark a point that the curve leaves out, as one charge's electrons are changing their state there or before it, and a dash one that wasn't obtained.", "points": ["-1.42 | -13.34 | 2.201 | –", "-1.06 | -10.01 | 1.306 | (2.470)", "-0.71 | -6.67 | 0.563 | 1.744", "-0.35 | -3.34 | 0.129 | 1.160", "0.00 | 0.00 | 0.000 | 0.725", "0.12 | 1.18 | 0.014 | 0.595", "0.25 | 2.35 | 0.052 | 0.473", "0.38 | 3.53 | 0.112 | 0.359", "0.50 | 4.70 | 0.191 | 0.253", "0.62 | 5.88 | 0.281 | 0.158", "0.75 | 7.05 | (0.319) | 0.078", "0.88 | 8.23 | (0.277) | 0.022", "1.00 | 9.40 | (0.257) | 0.000", "1.32 | 12.45 | (0.504) | 0.250", "1.48 | 13.88 | (0.918) | 0.665", "1.63 | 15.33 | (1.739) | 1.488", "1.76 | 16.55 | (2.955) | 2.703"]}, "host_crystal": {"primitive_cell_Å": ["2.8340 -2.8341 0.0000", "-2.8340 0.0000 -2.8340", "2.8340 2.8341 0.0000"], "supercell_matrix": [[3, 6, 3], [3, 0, 3], [3, 0, -3]], "nearest_image_Å": 17, "means_over_directions_in_r²SCAN": {"optical_permittivity": 11.67, "static_permittivity": 13.6, "mean_longitudinal_optical_phonon_meV": 36}, "masses_of_one_band_and_valley_in_HSE06": {"electron": {"density_of_states": 0.061, "harmonic_mean": 0.061}, "hole": {"density_of_states": 0.58, "harmonic_mean": 0.13}}}, "notes_on_the_results": {"notes_with_values_in_HSE06_unless_they_name_another_method": ["Zn_Ga–v_As(+1) is never the lowest charge (a negative U), by at least 0.22 eV: +2 and 0 are equal at 0.28 eV from the valence band's edge.", "This Zn_Ga–v_As(0) lies 0.02 eV above the lowest that was found at that charge, though at one k-point that may only reflect how it's turned. The level between the two charges' lowest states is at 0.06 eV from the valence band's edge.", "When the lowest Zn_Ga–v_As(0) was given a hole, a carrier stayed spread over the cell as it relaxed.", "In HSE06, DD-r²SCAN and HISS the level stops moving along the line before it reaches the conduction band. An excited state, which an extended curve may follow, or other motions could still take it there, so this doesn't show that electrons are captured slowly.", "In HSE06, DD-r²SCAN, HISS and r²SCAN an atom moves by over 0.6 Å, so one straight vibration describes the change only roughly.", "In r²SCAN the level lies outside the gap, so one of the two charges would give up its carrier to a band.", "In this host bonds that should be equal can come out slightly unequal. "]}, "run_times": ["HSE06 relaxation and search for lower electronic states in our DFT code, 4 runs (215 atoms): 25 to 45 s each on one H100.", "HSE06 in our DFT code: both charges' relaxations, the points of both curves, and the searches for lower electronic states (215 atoms): 344 s on one H100.", "HSE06 relaxation of the perfect supercell, and band edges in the primitive cell, in our DFT code (216 atoms): 13 s on one H200.", "HSE06 electron–phonon couplings with the band edges in our DFT code (215 atoms): 121 s on one H100.", "DD-r²SCAN in our DFT code: both charges' relaxations, the points of both curves, and the searches for lower electronic states (215 atoms): 455 s on one H100.", "DD-r²SCAN relaxation of the perfect supercell, and band edges in the primitive cell, in our DFT code (216 atoms): 17 s on one H100.", "HISS in our DFT code: both charges' relaxations, the points of both curves, and the searches for lower electronic states (215 atoms): 360 s on one H100.", "HISS relaxation of the perfect supercell, and band edges in the primitive cell, in our DFT code (216 atoms): 24 s on one H100.", "r²SCAN in our DFT code: both charges' relaxations, the points of both curves, and the searches for lower electronic states (215 atoms): 2,570 s on 32 vCPUs (AMD EPYC 9755).", "r²SCAN relaxation of the perfect supercell, and band edges in the primitive cell, in our DFT code (216 atoms): 34 s on 32 vCPUs (AMD EPYC)."]}